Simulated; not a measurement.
{"formula": "ScSe", "space_group": "P6_3/mmc", "property": "plasma frequency and Fermi velocity", "method": {"name": "r²SCAN", "program": "The DFT code and BoltzTraP2 26.3.1", "known_error": "In our tests on 28 metals, its plasma frequencies missed the measured ones by 13% in the median and were mostly too high, most of all in the magnets Fe and FeSn, at 1.7 and 2.6 times the measured."}, "notes": ["BoltzTraP2 interpolated the bands from 488 irreducible k-points. The sums over the Fermi surface are at 300 K, without spin–orbit coupling. The plasma frequency is Drude's, unscreened. All electrons are taken to have one mean free path λ, which isn't calculated. Correlations that make electrons heavier are left out."], "caution": "The crystal's structure or ground state is in some doubt; see the notes after the results.", "structure": {"cell": {"a": 3.808, "c": 6.577}, "sites": [["Sc", "2a", 0, 0, 0], ["Se", "2c", "1/3", "2/3", 0.25]], "relaxed_in": "r²SCAN", "starting_structure": "a calculated one from the Alexandria database"}, "values": {"plasma_frequency_eV": 3.63, "rms_fermi_velocity_1e5_m_per_s": 4.19, "resistivity_times_mean_free_path_1e-16_ohm_m2": 16.5, "lowest_plasma_frequency_eV": 3.12, "highest_plasma_frequency_eV": 4.47, "resistivity_times_mean_free_path_along_best_axis_1e-16_ohm_m2": 10.7, "resistivity_times_mean_free_path_along_worst_axis_1e-16_ohm_m2": 22.6}, "ground_state": {"method": "r²SCAN", "program": "dft", "energy_above_hull_meV_per_atom": 26, "magnetic_order": "none"}, "notes_on_the_results": {"notes": ["The plasma frequency is 3.12 eV in the ab plane and 4.47 along c, with a root mean square of 3.63. On their own k-mesh, these sums have 0.59 states per eV and atom at the Fermi level.", "The resistivity times λ is 22.6 × 10⁻¹⁶ Ω m² in the ab plane and 10.7 along c, with a harmonic mean of 16.5.", "The remaining notes are on the crystal's structure and ground state.", "The crystal lies 26 meV per atom above another structure of this formula, one built by analogy with a form of ScTe, in space group P6_3/mmc too but with its atoms arranged differently."]}, "run_times": {"this_property": ["r²SCAN single point with band energies, 5 runs (4 atoms, 600 k-points): from 8 s (bands at 76 k-points) to 13 s (bands at 320 k-points) on 4 vCPUs (AMD EPYC), summing to 52 s.", "BoltzTraP2, band interpolation and Boltzmann transport, 3 runs (4 atoms, 5 bands): from 5 s (76 irreducible k-points) to 7 s (488 irreducible k-points) on 4 vCPUs (Intel Xeon), summing to 18 s.", "Together these used 4.7 vCPU-minutes."]}}